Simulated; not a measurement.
{"formula": "ZrAu2", "space_group": "I4/mmm", "property": "orbital make-up of the electronic states", "method": {"name": "r²SCAN, with Löwdin's projections of the states", "program": "our DFT code", "known_error": "In our tests on 61 crystals, our DFT code and VASP agreed within 0.05 eV on a centre and 1 point on a share nine times in ten, but another choice of orbitals often changes a share by 10 to 60% of itself, and typically moves a centre by 0.1 eV, or by 0.3 for an early metal's d and 0.7 for a metal's p."}, "notes": ["Our DFT code projects the states on free atoms' orbitals, made orthogonal by Löwdin's method, and our own script averages over energy, so counts and shares are approximate.", "A shell's centre is the mean energy of the middle 80% of its filled states, over all its element's atoms, and its marks are the means around their 10% and 90% points. Its count includes its share of the bonds, so a formally empty shell has one too.", "Energies are from the Fermi level, and states are counted down to −12 eV, or −17 for Zr 4d. A shell may have gaps between its marks, so its centre is a mean and needn't be a level. Weight in a distant band can pull a mark far out, and the centre too.", "Densities of states are of both spins, and are converged to about 5%, except beside narrow peaks and in dips. Those at the Fermi level are averaged over about 0.1 eV, so beside a steep edge they take in its tail.", "The rest of the states lies in shells that aren't named, such as most elements' outer s, or in no orbital, as between the atoms. Most metals' empty p shells aren't projected on, so their neighbours' counts and shares take in part of that weight.", "These states are calculated without spin–orbit coupling, which would split Au 5d."], "caution": "The crystal's structure or ground state is in some doubt; see the notes after the results.", "structure": {"cell": {"a": 3.573, "c": 8.82}, "sites": [["Zr", "2a", 0, 0, 0], ["Au", "4e", 0, 0, 0.3317]], "relaxed_in": "r²SCAN", "starting_structure": "a calculated one from the Materials Project"}, "values": {"filled_shells": {"Zr 4d": {"electrons_per_atom": 3.1, "centre_eV": -3.07, "lower_mark_eV": -6.9, "upper_mark_eV": -0.5}, "Au 5d": {"electrons_per_atom": 9.6, "centre_eV": -5.52, "lower_mark_eV": -6.9, "upper_mark_eV": -4.0}}, "states_at_the_fermi_level_per_eV_per_atom": 0.34, "mean_states_per_eV_per_atom_in_ranges_from_the_fermi_level": {"−1.5 to 0 eV": 0.36, "−0.3 to 0 eV": 0.26, "0 to 0.3 eV": 0.44, "0 to 1.5 eV": 0.86}, "shares_at_the_fermi_level_percent": {"Zr 4d": 72, "Au 5d": 12, "the rest": 16}, "states_at_the_fermi_level_per_eV_per_atom_of_its_element": {"Zr 4d": 0.73, "Au 5d": 0.059}}, "ground_state": {"method": "r²SCAN", "program": "our DFT code", "energy_above_hull_meV_per_atom": 0, "magnetic_order": "antiferromagnetic", "kind_of_order_is_decided_in_this_method": false}, "notes_on_the_results": {"notes": ["Within 1.5 eV of the Fermi level the density of states, per eV and atom and averaged over about 0.1 eV, is highest (1.39) at +1.15 eV. Within 1.5 eV of the Fermi level it is lowest (0.24) at −0.15 eV.", "The remaining notes are on the crystal's structure and ground state.", "The magnetic order is undecided, since the lowest states are too close to rank with confidence. DFT often gives a metal weak moments that the real one lacks, so this one's may not be real."]}, "run_times": {"this_property": ["Our DFT code, r²SCAN single point with density of states (6 atoms, 400 k-points, 2,592-point k-mesh for the density of states, spin-polarised): 35 s on 16 vCPUs (Intel Xeon)."]}}